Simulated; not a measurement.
{"step": "CH2CHC(O)CHCHCHC* → CH2CHC(O)CHCCHC* + H*", "face": "Rh(111)", "about": "Part of a network of reactions for the thermal atomic layer deposition of Rh on itself. The slab was cut from the crystal at rev-vdW-DF2's lattice (a = 3.811 Å), and is 6.6 Å thick, with its lowest 50% of atoms held. In rev-vdW-DF2's tests of this slab with Cl, CO and an adatom, a finer k-mesh than the energies' moved an energy of adsorption by up to 0.01 eV (0.6%), a wider cell (where the site was the same) by 0.04 eV (2.1%), and more held layers by 0.06 eV (3.0%), where the percentages are of those energies' mean size. The clean slab has no moment in rev-vdW-DF2, but r²SCAN+rVV10 has a magnetic state that is 3 meV an atom lower, which isn't used.", "method": "Plane-wave PAW DFT in our DFT code. rev-vdW-DF2 made the structures and vibrations, from starts that learned potentials proposed, and r²SCAN+rVV10, optB88-vdW and RPBE are single points on those structures. optB88-vdW is close kin to rev-vdW-DF2, so their agreement shows little, and RPBE has no dispersion, so it binds large fragments too weakly. A star marks what is adsorbed. Each fragment is alone in its cell on a clean face, where a film that grows is crowded and rough. Energies are electronic, with no zero-point energy unless they say so. The slab is Rh64, with its lowest 32 atoms held, in a cell of 1.01 nm² by 22.5 Å, with a dipole correction. Its k-mesh is 2×2 shifted for structures and 3×3 shifted for energies, which are extrapolated from a Gaussian smearing of 0.2 eV. Each energy had a search for lower electronic states. rev-vdW-DF2's also tested for a magnet, and the other methods have spin only where it found one. Wavenumbers are with the slab held still, so by the reduced mass the stretch of a bond to one of its atoms is too low, by up to about half where that atom is much the lighter. Reactants and products are each at their lowest found, and apart, from runs that aren't among those timed here. Atoms count as bonded within 1.22 times the sum of their covalent radii plus 0.1 Å, and hollows of different stacking aren't told apart.", "search": "The learned potential PET-MAD began 18 scans and 40 guesses with the bonds half made, and refined the lowest, which it also tried at 24 other places. Another learned potential climbed from 32 copies of the lowest tops. DFT tried 2 of the lowest paths, and a lower one may exist. Moves between sites and conformers are taken to be faster than the step. One calculator jumped between all these structures, which is the likely cause of any warning on its trajectory's energy.", "known_errors": ["Against 15 barriers of small molecules on Ru, Rh, Ir and NiAl, derived from measurements (three are those of functionals that match molecular beams, one of them RPBE), the mean absolute error was 0.41 eV (46% of the mean size) in rev-vdW-DF2, 0.50 (55%) in r²SCAN+rVV10, 0.35 (39%) in optB88-vdW and 0.16 (18%) in RPBE. On average rev-vdW-DF2 put the 7 from the gas 0.56 eV (77%) too low, the 5 splittings on the surface 0.29 eV (31%) too low and the 3 recombinations 0.28 eV (22%) too high. In rev-vdW-DF2, 29 differences between them of over 0.2 eV (0.87 on average) were 58% off, and 86% had the right sign. So rev-vdW-DF2 missed our pass mark (0.2 eV and 25%, with differences under 50% off and 85% right in sign). RPBE met it. Trends between faces are barely tested. No measured case had a halogen, a precursor or a large ligand, or was on Mo or a silicide.", "A random 162 steps were searched again on PET-MAD alone, about three times as hard and from another seed. In rev-vdW-DF2 its top was over 0.1 eV lower (about 14% of a typical barrier) in 24, and that much higher in 11. Only 10 of the lower ones were converged saddles that lead to the products, and those were at most 0.5 eV lower.", "As a test of the program alone, VASP made r²SCAN+rVV10 single points on the same structures for 1099 steps of smaller fragments without spin. Its barriers differed from our DFT code's by a mean 0.004 eV (0.6% of their mean size), and by at most 0.03."], "outcome": "The top is a saddle that was converged on DFT's forces, with a negative curvature along its mode. DFT relaxations from its two sides gave the structures before and after it. Those could stop at 0.05 eV/Å, so either may be a shelf and no true minimum.", "top_above_the_reactants_eV": {"rev-vdW-DF2": 0.61, "r²SCAN+rVV10": 0.58, "optB88-vdW": 0.71, "RPBE": 0.68, "range": "0.13 eV, 20% of their mean size (0.13 eV without RPBE)"}, "reaction_energy_eV": {"rev-vdW-DF2": 0.07, "r²SCAN+rVV10": -0.02, "optB88-vdW": 0.16, "RPBE": 0.13, "range": "0.18 eV, of values near zero (0.18 eV without RPBE)", "signs": "too near zero to tell"}, "rates": {"about": "By transition-state theory, at kT/h over the highest in free energy of the top and the two sides, with no tunnelling, diffusion or count of equivalent paths. Where two fragments meet, a constant is per site, and is to be multiplied by both coverages. The adsorbate's atoms vibrate harmonically on a rigid slab, with imaginary modes and those under 50 cm⁻¹ raised to that, which understates the entropy of what is loosely bound.", "°C": [200, 300, 400], "forward": {"rev-vdW-DF2_zero_point_change_to_the_top_eV": -0.16, "rev-vdW-DF2_prefactor_over_the_top_at_300_°C_per_s": "1.1e+13", "log10_rate_constant_per_s": {"rev-vdW-DF2": [8.1, 9.1, 9.7], "r²SCAN+rVV10": [8.5, 9.4, 10.0], "optB88-vdW": [7.2, 8.3, 9.0], "RPBE": [7.4, 8.4, 9.2], "range": [1.3, 1.1, 1.0], "range_without_RPBE": [1.3, 1.1, 1.0]}}, "backward": {"rev-vdW-DF2_zero_point_change_to_the_top_eV": -0.01, "rev-vdW-DF2_prefactor_over_the_top_at_300_°C_per_s": "1.1e+13", "log10_rate_constant_per_s": {"rev-vdW-DF2": [7.3, 8.4, 9.1], "r²SCAN+rVV10": [6.8, 7.9, 8.7], "optB88-vdW": [7.3, 8.3, 9.1], "RPBE": [7.1, 8.2, 9.0], "range": [0.5, 0.5, 0.4], "range_without_RPBE": [0.5, 0.5, 0.4]}}}, "in_rev-vdW-DF2": {"apart": {"CH2CHC(O)CHCHCHC*": "C to 3 Rh; C to 1 Rh (×6); O to 1 Rh", "CH2CHC(O)CHCCHC*": "C to 3 Rh; C to 1 Rh (×5); C to 2 Rh; O to 1 Rh", "H*": "H to 3 Rh"}, "along_the_path": {"before": {"eV_against_the_top_on_the_structures_mesh": -0.48, "parting_C4–H5_Å": 1.11, "bonded": "C to 3 Rh; C to 1 Rh (×6); O to 1 Rh"}, "top": {"eV_against_the_top_on_the_structures_mesh": 0.0, "parting_C4–H5_Å": 1.61, "bonded": "C to 3 Rh; C to 1 Rh (×5); C to 2 Rh; H to 1 Rh; O to 1 Rh"}, "after": {"eV_against_the_top_on_the_structures_mesh": -0.54, "parting_C4–H5_Å": 2.96, "bonded": "C to 3 Rh; C to 1 Rh (×5); C to 2 Rh; H to 3 Rh; O to 1 Rh"}}, "at_the_top": {"bonds_to_the_slab_Å": {"C1–Rh(s)": [1.94, 1.98, 2.08], "C2–Rh(s)": [2.18], "C4–Rh(s)": [2.07, 2.28], "H5–Rh(s)": [1.62], "C6–Rh(s)": [2.17], "C8–Rh(s)": [2.39], "O9–Rh(s)": [2.05], "C10–Rh(s)": [2.18], "C12–Rh(s)": [2.18]}, "own_bonds_Å": {"C1–C2": 1.43, "C2–C4": 1.45, "C4–C6": 1.45, "C6–C8": 1.45, "C8–O9": 1.31, "C8–C10": 1.47, "C10–C12": 1.42}, "bader_charge_e": -0.82, "bader_charges_e": {"C1": -0.33, "C2": -0.05, "C4": -0.14, "C6": -0.09, "C8": 0.68, "O9": -1.04, "C10": -0.08, "C12": -0.09}, "work_function_eV": {"clean": 5.43, "with_it": 4.61}, "d_band_centre_of_the_bonded_atoms_when_clean_eV": -1.77, "largest_move_of_a_slab_atom_Å": 0.24, "wavenumbers_cm-1": "806i 107 143 189 276 310 319 348 368 384 431 439 448 479 499 541 608 631 657 741 790 814 855 874 920 1018 1047 1118 1136 1168 1182 1290 1314 1354 1385 1444 1851 3016 3016 3023 3040 3109", "structure_Å": "C1 0.00 0.00 1.23; C2 0.22 1.11 2.10; H3 -0.48 1.39 2.90; C4 1.30 2.00 1.74; H5 2.76 1.32 1.77; C6 1.25 3.39 2.15; H7 0.35 3.73 2.68; C8 2.38 4.30 2.13; O9 3.62 3.89 2.06; C10 2.11 5.74 2.27; H11 1.10 6.03 2.57; C12 3.17 6.68 2.31; H13 4.19 6.32 2.46; H14 2.97 7.69 2.67; Rh(s) -0.18 1.69 0.04; Rh(s) 1.31 -0.78 0.03; Rh(s) -1.48 -0.69 0.12; Rh(s) 2.59 1.58 0.18; Rh(s) 1.20 4.00 0.07; Rh(s) 3.97 3.94 0.04; Rh(s) 2.57 6.37 0.23"}}, "run_times": ["a search for a fragment's poses with the learned potential PET-MAD (78 atoms): 578 s on 16 vCPUs (Intel Xeon).", "a search for a step's saddles with the learned potential PET-MAD (78 atoms): 1,045 s on 16 vCPUs (AMD EPYC).", "rev-vdW-DF2 search for a saddle and its ends in our DFT code, with the learned potential PET-MAD choosing the steps (78 atoms): 490 s on 16 vCPUs (AMD EPYC).", "rev-vdW-DF2 relaxation of a slab in our DFT code (64 atoms): 27 s on 16 vCPUs (AMD EPYC).", "rev-vdW-DF2 single point on a slab in our DFT code, with a search for lower electronic states, 3 runs (64 to 78 atoms): 21 to 284 s each on 16 vCPUs (AMD EPYC).", "r²SCAN+rVV10 single point on a slab in our DFT code, with a search for lower electronic states, 2 runs (64 to 78 atoms): 103 to 202 s each on 16 vCPUs (AMD EPYC).", "optB88-vdW single point on a slab in our DFT code, with a search for lower electronic states, 2 runs (64 to 78 atoms): 43 to 62 s each on 16 vCPUs (AMD EPYC).", "RPBE single point on a slab in our DFT code, with a search for lower electronic states, 2 runs (64 to 78 atoms): 26 to 38 s each on 16 vCPUs (AMD EPYC).", "searches for saddles and their ends with a learned potential, and not DFT (78 atoms): 17 s on one shared H100.", "rev-vdW-DF2 force constants of an adsorbate by finite differences in our DFT code, 3 runs (78 atoms): 432 to 1,278 s each on 16 vCPUs (AMD EPYC, Intel Xeon)."]}